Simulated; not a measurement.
{"formula": "TiGeMoO6", "space_group": "P-31c", "property": "a calculation that gave no result", "of": {"calculation": "magnetocrystalline anisotropy", "settings": {"functional": "r2SCAN", "self-consistent": false}}, "method": {"name": "magnetocrystalline anisotropy, for the crystal as relaxed in r²SCAN+U (U = 1.4 eV on Ti and 2.7 eV on Mo)", "program": "dft"}, "notes": ["The remaining notes are on the crystal's structure and ground state.", "The gap in r²SCAN+U may be too narrow, but a U on Mo or W can also open a gap in a crystal that is really a metal.", "r²SCAN+U can choose the wrong magnetic order, or give one to a crystal that really has none."], "structure": {"cell": {"a": 4.93, "c": 8.86}, "sites": [["Ti", "2c", "1/3", "2/3", 0.25], ["Ge", "2d", "2/3", "1/3", 0.25], ["Mo", "2b", 0, 0, 0], ["O", "12i", 0.01, 0.3471, 0.6334]], "relaxed_in": "r²SCAN+U (U = 1.4 eV on Ti and 2.7 eV on Mo)", "starting_structure": "a calculated one from the Alexandria database"}, "ground_state": {"method": "r²SCAN+U", "program": "dft", "energy_above_hull_meV_per_atom": 80, "magnetic_order": "antiferromagnetic"}, "notes_on_the_results": {"notes": ["The anisotropy is not settled, since second variation couldn't be solved, and self-consistent runs alone aren't made for an order of so low a symmetry. The finest k-mesh has 54 points, with a smearing of 0.05 eV."]}, "run_times": {"this_calculation": ["r²SCAN single point with force-theorem magnetic anisotropy, stopped by an error (36 atoms, 45 k-points, spin-polarised): 79 s on 16 vCPUs (AMD EPYC).", "r²SCAN single point, 2 runs (36 atoms, spin-polarised): 32 s (45 k-points) and 44 s (54 k-points) on 16 vCPUs (AMD EPYC).", "pymatgen, Ewald sums of magnetic dipoles: 1 s on 4 vCPUs (AMD EPYC).", "Together these used 41 vCPU-minutes."]}}